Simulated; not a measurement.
{"formula": "NaHgCrCl6", "space_group": "P-31c", "property": "effective masses", "method": {"name": "r²SCAN+U+rVV10 without spin–orbit coupling or phonons, as the bare bands' conductivity masses, averaged over each edge's carriers at 300 K", "program": "The DFT code and BoltzTraP2 26.3.1"}, "notes": ["A carrier's mass is the harmonic mean over directions.", "The distance to the next band is the least at one k-point, among the states within 0.1 eV of the edge.", "The masses are averaged over magnetic domains.", "Spin–orbit coupling on its heavy atoms can change the masses markedly.", "The moments are held in their order, which a real crystal may have lost at 300 K. Another order, even of nearly the same energy, can halve or double a heavy mass.", "These masses can depend strongly on the U, and with the same U two codes differed by a quarter in one of our tests. Real carriers in such a crystal may hop as small polarons, which are left out.", "The remaining notes are on the crystal's structure and ground state.", "In our tests on five chlorides and bromides, the gap in r²SCAN with a U was up to 1.5 eV too narrow.", "r²SCAN+U+rVV10 can choose the wrong magnetic order, or give one to a crystal that really has none."], "caution": "Some of these results are doubtful; see the notes after them.", "values": {"electron_mass_mₑ": 14, "electron_masses_by_direction_mₑ": {"in the ab plane": 17, "along c": 10}, "electron_density_of_states_mass_mₑ": 11, "effective_density_of_conduction_states_at_300_K_per_cm3": 8.9e+20, "distance_to_the_next_conduction_band_of_its_spin_eV": 0.0, "hole_mass_mₑ": 16, "hole_masses_by_direction_mₑ": {"in the ab plane": 15, "along c": 18}, "hole_density_of_states_mass_mₑ": 16, "effective_density_of_valence_states_at_300_K_per_cm3": 1.5e+21, "distance_to_the_next_valence_band_of_its_spin_eV": 0.0}, "structure": {"cell": {"a": 6.5, "c": 11.697}, "sites": [["Na", "2b", 0, 0, 0], ["Hg", "2c", "1/3", "2/3", 0.25], ["Cr", "2d", "2/3", "1/3", 0.25], ["Cl", "12i", 0.0363, 0.3749, 0.6318]], "relaxed_in": "r²SCAN+U+rVV10 (U = 1 eV on Cr)", "starting_structure": "a calculated one from the Alexandria database"}, "ground_state": {"method": "r²SCAN+U+rVV10", "program": "dft", "energy_above_hull_meV_per_atom": 26, "magnetic_order": "antiferromagnetic"}, "notes_on_the_results": {"notes": ["HSE06 puts a band edge in another valley, so the masses may differ from these.", "The magnetic cell is twice as large as the crystal's primitive cell. That folds the bands, so the next band can be the same one, brought from another wavevector."], "on_the_method": {"known_error": "We have no test on magnets or on bands as narrow as its electrons' and holes', whose masses depend strongly on the functional and the U, and whose real carriers often hop as small polarons."}}, "run_times": {"this_property": ["r²SCAN+U+rVV10 single point with band energies, 7 runs (36 atoms, 72 k-points, spin-polarised): from 67 s (bands at 22 k-points) to 13 min (bands at 160 k-points) on 16 vCPUs, summing to 37 min.", "BoltzTraP2, band interpolation and Boltzmann transport (36 atoms, 38 bands, 319 irreducible k-points): 6 s on 4 vCPUs (Intel Xeon).", "Together these used 9.8 vCPU-hours."]}}